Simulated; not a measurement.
{"material": "amorphous Ge₈₄Al₁₆ oxide", "nominal_atomic_percent": {"Al": 5.48, "Ge": 28.77, "O": 65.75}, "how_its_cells_were_made": "The learned potential PET-MAD-S 1.6 cooled 6 melts of about 101 atoms (starting temperature 3300 to 3700 K) at 72 to 82 K/ps, with its pressure corrected to DFT's, to 45% of their starting temperature, and then to 300 K in a few ps. VASP, in r²SCAN+rVV10 without spin, then relaxed each glass's atoms and volume at 0 K. Springs kept the hot anions from pairing. So fast a quench leaves more disorder than a real glass has, and the composition may really crystallise or unmix.", "cell": "Number 1 of 6. One cell's values scatter about the glass's.", "atoms_in_the_cell": {"Al": 6, "Ge": 29, "O": 67}, "structure": {"method": "A learned potential's quench, last relaxed in r²SCAN+rVV10 by our DFT code.", "cubic_cell_side_angstrom": 11.519, "positions_angstrom": {"Al": [[0.87, 5.08, 11.07], [1.35, 4.53, 8.19], [7.74, 9.18, 9.77], [1.99, 9.45, 10.58], [0.81, 3.39, 2.58], [7.91, 11.27, 3.93]], "Ge": [[6.66, 3.69, 3.91], [7.49, 4.3, 6.86], [5.04, 2.39, 10.49], [4.82, 5.8, 2.45], [2.1, 11.09, 7.96], [11.07, 6.83, 1.82], [0.35, 7.52, 4.92], [5.93, 6.33, 10.78], [8.22, 7.16, 5.27], [1.78, 1.89, 10.14], [0.28, 11.31, 0.49], [2.76, 6.71, 9.77], [7.81, 3.79, 9.94], [5.19, 0.92, 3.24], [10.09, 9.36, 11.43], [9.84, 4.14, 0.79], [9.42, 2.77, 3.57], [8.58, 8.53, 2.66], [3.67, 10.87, 5.29], [11.2, 10.67, 6.03], [8.26, 9.93, 6.76], [4.08, 11.38, 0.54], [4.6, 4.6, 8.38], [6.38, 9.24, 0.56], [11.36, 4.62, 5.24], [3.05, 6.76, 6.71], [1.03, 0.34, 3.64], [3.25, 3.97, 0.61], [5.04, 7.9, 4.62]], "O": [[6.97, 3.18, 5.59], [0.42, 1.2, 10.99], [5.6, 2.61, 3.09], [4.79, 9.78, 0.83], [5.96, 5.28, 3.68], [2.72, 5.27, 11.01], [7.44, 10.79, 5.54], [10.14, 3.37, 5.04], [1.95, 6.89, 5.4], [3.57, 4.63, 2.22], [8.96, 10.05, 3.26], [3.08, 5.02, 7.5], [3.51, 10.66, 7.01], [10.03, 11.03, 0.43], [4.57, 9.55, 4.64], [4.63, 6.95, 6.04], [1.57, 9.83, 8.97], [3.89, 0.69, 2.06], [9.05, 7.22, 3.71], [2.91, 8.03, 10.84], [1.16, 5.93, 9.32], [6.47, 11.36, 2.9], [1.42, 3.84, 0.99], [9.39, 8.64, 10.06], [2.16, 10.81, 4.43], [1.37, 2.0, 3.42], [0.61, 4.21, 6.72], [5.41, 6.37, 0.89], [5.13, 0.69, 10.92], [7.28, 5.47, 10.15], [2.93, 7.59, 8.2], [8.85, 8.28, 6.41], [6.42, 8.04, 10.59], [0.58, 6.59, 0.5], [4.62, 6.02, 9.55], [0.31, 7.65, 3.17], [2.52, 10.93, 11.4], [8.16, 3.87, 3.04], [8.48, 3.87, 8.26], [10.78, 6.28, 5.5], [8.69, 1.28, 3.79], [5.97, 4.96, 7.46], [5.01, 3.76, 0.1], [0.39, 9.55, 11.38], [10.78, 4.41, 10.92], [7.36, 9.74, 8.22], [9.8, 10.75, 7.05], [7.54, 10.19, 11.23], [11.06, 0.04, 4.53], [2.57, 0.97, 8.91], [0.22, 9.01, 5.78], [4.19, 3.07, 9.01], [0.85, 0.12, 6.9], [4.27, 7.28, 3.18], [9.83, 5.57, 1.84], [8.19, 5.56, 5.9], [10.53, 2.99, 2.1], [9.87, 8.23, 1.34], [4.5, 0.82, 4.85], [7.05, 8.29, 1.86], [1.26, 3.41, 9.5], [8.42, 3.43, 0.04], [6.76, 7.93, 4.66], [0.86, 11.11, 2.08], [0.68, 4.7, 3.71], [3.09, 2.29, 11.29], [6.63, 2.56, 9.72]]}}, "density": {"method": "The volume that VASP's r²SCAN+rVV10 gave after the learned potential's quench.", "known_error": "It was 4% from the measured density (root mean square) in 45 oxide glasses and dense films.", "g_per_cm3": 3.63}, "thermal_conductivity": {"method": "Calculated by the harmonic theory of Allen and Feldman, in r²SCAN+rVV10 without spin, by our plane-wave PAW DFT code. That relaxed the cell's atoms again at its volume, to 0.003 eV/Å, and found its force constants by perturbation theory, at 500 eV and Γ. They were interpolated to 4×4×4 wavevectors, with the long-ranged forces of the Born charges. A mode's diffusivity sums its couplings to the others by the heat flux, and we gave that sum's delta function a Gaussian's standard deviation of 1.1 meV, which is four spacings of the lower half of the modes. The modes have Bose–Einstein statistics, and the structure is frozen at every temperature. Anharmonicity, the long free paths of sound waves, any electrons' heat and a film's interfaces are left out.", "known_error": "It usually reads low, and it failed its check on films. For about 55 bulk oxide glasses at room temperature, it gave a median 0.8 of the measured value, and 0.65 to 1.1 for eight in ten. About a quarter of those were measured as diffusivities, which we multiplied by our own heat capacities. For 19 oxide and nitride films the median was 0.8 too, but that range was 0.5 to 1.6, and it predicted the changes between one laboratory's films no better than assuming none. In–Zn and In–Ga–Zn oxides read 0.45 to 0.75, and no oxide of Hf or Zr could be checked. Other temperatures are nearly unchecked, and the cold values can be much lower still, as Si₃N₄'s was at 100 K.", "at_300_k_w_per_m_k": 0.621, "along_x_y_and_z_at_300_k_w_per_m_k": [0.533, 0.563, 0.768], "by_temperature_w_per_m_k": {"100 K": 0.383, "150 K": 0.486, "200 K": 0.549, "250 K": 0.591, "300 K": 0.621, "400 K": 0.661, "500 K": 0.684, "600 K": 0.699}}, "dielectric_response": {"method": "Perturbation theory in r²SCAN+rVV10 by our DFT code, on a shifted 2×2×2 mesh, with the ions' part from the harmonic modes at Γ. One soft mode can dominate that part in a cell.", "known_error": "These weren't themselves checked against measurements. In 356 oxide cells both constants were a median 2% above those of a method in VASP, whose static constant erred by about 25% against measured oxides. That one was 1.6 to 1.8 times too high for five of nine films with much La or Zr, and only 0.4 to 0.6 of the four highest measured constants, those of Nb₂O₅, SrTa₂O₆, LaLuO₃ and a bismuth borate.", "electronic_dielectric_constant": 2.7, "static_dielectric_constant": 6.7, "mean_born_charges_e": {"Al": 2.76, "Ge": 3.32, "O": -1.68}}, "run_times": ["r²SCAN+rVV10 relaxation, perturbation theory with a field and Allen–Feldman sums in our DFT code (102 atoms): 685 s on 16 vCPUs (AMD EPYC)."]}